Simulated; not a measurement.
{"formula": "Sr2Rh2P", "space_group": "C2/c", "property": "optical response and colour of a metal", "method": {"name": "r²SCAN", "program": "dft", "known_error": "In our tests on 21 metals, its reflectance near 633 nm missed the measured one by 4 percentage points in the median, but by 19 to 28 in copper, TiN and AuAl₂, and in an earlier test by 38 in VN."}, "notes": ["The spectrum is that of independent particles, without local fields or spin–orbit coupling. The free electrons' damping isn't calculated, but taken as 0.1 eV. The transitions between bands are smeared by 0.1 eV, and their lifetimes, which would smooth peaks and dips, are left out.", "A reflectance is a flat surface's at normal incidence, and the colour is that of its mirror reflection in daylight. They and ε are means over polarisations. The film is free-standing and has that mean ε, and the sunlight is AM1.5G. The sphere is far smaller than the wavelength, and a value for a range is a mean over photon energy.", "The lowest plasmon is taken as the first energy at which ε₁ rises through zero with an ε₂ under 2, or under 5 if that zero is sharp. The strongest peak of energy loss can lie far higher. Over 8 eV ε₁ often grazes zero, so the plasmon can be many eV wide, and another zero could have counted. Its energy hasn't been tested against measurement."], "values": {"unscreened_plasma_energy_of_free_electrons_eV": 1.67, "least_unscreened_plasma_energy_over_polarisations_eV": 0.96, "polarisation_of_plasmon_and_onset": "in the direction in which the crystal conducts best", "lowest_plasmon_eV": 11.46, "interband_onset_eV": null, "reflectance_percent": {"450 nm": 41, "550 nm": 52, "633 nm": 53, "650 nm": 53}, "permittivity_at_633_nm": {"ε1": 3.3, "ε2": 18}, "interband_ε2": {"0.5 eV": 22, "0.75 eV": 28, "1 eV": 34, "1.25 eV": 24, "1.5 eV": 16, "2 eV": 18, "3 eV": 9.7, "5 eV": 4.6}, "colour_CIELAB": {"L*": 77, "a*": -1, "b*": 9, "C*": 9}, "sunlight_absorbed_by_an_opaque_piece_percent": 49, "daylight_through_a_10_nm_film_percent": 30, "width_of_hyperbolic_range_eV": 0.0, "absorption_of_a_small_sphere_in_water_um2_per_um3": {"400 to 700 nm": 19, "700 to 1350 nm": 3.9}, "mean_interband_ε2_from_800_to_2500_nm": 26}, "structure": {"cell": {"a": 10.005, "b": 6.044, "c": 7.434, "beta": 101.54}, "sites": [["Sr", "8f", 0.1515, 0.1255, 0.1455], ["Rh", "8f", 0.1151, 0.3716, 0.5084], ["P", "4e", 0, 0.5759, 0.25]], "relaxed_in": "r²SCAN", "starting_structure": "a calculated one from the Alexandria database"}, "ground_state": {"method": "r²SCAN", "program": "dft", "energy_above_hull_meV_per_atom": 36, "magnetic_order": "none"}, "notes_on_the_results": {"notes": ["The free electrons' plasma energy is 1.67 eV (2.4 at 7° from c, 1.2 nearly perpendicular to the bc plane and 1.0 along b). The plasmon is given for light polarised in the direction in which the crystal conducts best. That polarisation's ε₁ first rises through zero at 0.45 eV, but with an ε₂ of 63 that is too damped to count as a plasmon. The lowest zero that is sharp, or has little loss, is the plasmon at 11.46 eV.", "Up to 8 eV, the mean ε₂ of the transitions between bands has a local peak of 34 at 1.0 eV. For light polarised in the direction in which the crystal conducts best, the ε₂ of the transitions between bands is already over 1 at 0.3 eV, the lowest energy that is looked at, so no onset is given. A clear window, in which it stays under 1 just above the plasmon, is looked for only where the plasmon lies under 5 eV.", "At 633 nm, by axis, ε is −7.5 + 15i at 8° from c, 6.9 + 17i along b and 11 + 23i nearly perpendicular to the bc plane. Depending on the polarisation, the reflectance runs from 46 to 61%, a contrast of 15 points.", "The absorption of a small sphere of it in water has no strong, clear peak between 0.5 and 5 eV, but rises to 84 μm² per μm³ by 5 eV. The sphere's plasmon needs ε₁ near −3.5 and a small ε₂.", "From 0.95 eV to 3.79 eV, ε₁ is negative for one polarisation and positive for another, and that is the widest of several such stretches. But to count as hyperbolic it has to be larger in size than ε₂ in both, and no such range is 0.05 eV wide. Within that stretch it comes nearest at 1.52 eV, where ε is −18 + 20i at 8° from c and 14 + 13i along b."]}, "run_times": {"this_property": ["r²SCAN single point with independent-particle optics (10 atoms, 288 k-points, 163 bands, k·p interpolation between the k-points): 81 s on 16 vCPUs (AMD EPYC)."]}}